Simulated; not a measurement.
{"formula": "Rb4AuO4", "space_group": "I4/m", "property": "Mössbauer parameters", "of": {"nucleus": "197Au"}, "method": {"name": "r²SCAN", "program": "dft", "known_error": "Those of linear gold(I) were 11 to 38% too small, and those of square-planar gold(III) up to 1.9 mm/s off, most of all where the measured one is near zero. These runs use the DFT code's usual PAW data, as the ground state did."}, "notes": ["The hyperfine field rests on the calculated magnetic order, leaves out its orbital and dipolar parts, which can be as large, and isn't given as a value. It has hardly been tested at this nucleus, and may be several times off.", "Spin–orbit coupling is left out, which can move the gradients at and beside Au. In our tests it moved some heavy elements' by next to nothing, and Bi's in Bi₂Se₃ by over half.", "The gradients are those of the magnetic state, whose order, uneven filling of the orbitals or slight distortion can give a site a gradient or an asymmetry that the structure's symmetry forbids.", "The line was fitted to shifts from −1.47 to +2.45 mm/s, so one outside that range may be further off.", "The remaining notes are on the crystal's structure and ground state.", "The ground state's two gaps alone don't show whether spin–orbit coupling has inverted the bands.", "r²SCAN can choose the wrong magnetic order, or give one to a crystal that really has none."], "caution": "The crystal's structure or ground state is in some doubt; see the notes after the results.", "structure": {"cell": {"a": 8.155, "c": 5.706}, "sites": [["Rb", "8h", 0.204, 0.4047, 0], ["Au", "2a", 0, 0, 0], ["O", "8h", 0.0741, 0.7681, 0]], "relaxed_in": "r²SCAN", "starting_structure": "a calculated one from the Alexandria database"}, "values": {"sites": {"Au": {"isomer_shift_mm_per_s": null, "quadrupole_splitting_mm_per_s": 0.77, "Vzz_1e21_V_per_m2": 7.3, "asymmetry": 0, "Vzz_axis": "along c", "contact_hyperfine_field_T": null}}}, "ground_state": {"method": "r²SCAN", "program": "dft", "energy_above_hull_meV_per_atom": 54, "magnetic_order": "ferromagnetic", "kind_of_order_is_decided_in_this_method": false}, "notes_on_the_results": {"notes": ["The parameters are for atoms at rest. Velocities are for the γ ray of 77.3 keV. The splitting has the sign of eQVzz, for the ground level's tabulated quadrupole moment Q of +547 mb (Stone, IAEA, INDC(NDS)-0833, 2021).", "At Au the isomer shift comes out as +3.29 mm/s.", "At Au the calculation gives a contact hyperfine field of −39.6 T, counted as positive along the crystal's net spin moment.", "By Löwdin's projections in the DFT code, Au's d orbitals hold 8.87 electrons, and dxy + dx²−y² − (dxz + dyz)/2 − dz² is −0.79, with z along the axis of Vzz. These counts move charge from anions to cations, so they compare only between sites with like neighbours, and to about 0.03 electron. A positive imbalance makes Vzz more positive, but uneven p orbitals, which aren't counted, often outweigh it.", "The isomer shift is against a source in Pt, from the density at the nucleus by a straight line that is fitted to the measured shifts of 12 sites. It misses those by nearly a fifth of their range, so the shift isn't given as a value.", "The remaining notes are on the crystal's structure and ground state.", "The magnetic order is undecided, since the lowest states are too close to rank with confidence.", "The gap depends on the order: in r²SCAN and on the same k-points, another state, with opposed spins and no net moment, has a gap that is 0.11 eV wider.", "In r²SCAN, a gap as narrow as this crystal's is often half the real one, or less."]}, "run_times": {"this_property": ["r²SCAN single point with electric field gradients (9 atoms, 256 k-points, spin-polarised): 76 s on 4 vCPUs (Intel Xeon).", "r²SCAN single point (9 atoms, 256 k-points, spin-polarised): 47 s on 4 vCPUs (Intel Xeon).", "Together these used 8.2 vCPU-minutes."]}}